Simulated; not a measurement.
{"material": "amorphous Sb₅₃Te₂₂S₁₈Se₇", "nominal_atomic_percent": {"S": 18.0, "Sb": 53.0, "Se": 7.0, "Te": 22.0}, "how_its_cells_were_made": "A learned potential (a NEP) cooled 6 melts of about 100 atoms (starting temperature 1200 K) at 0.7 to 2.1 K/ps, under 0.3 GPa, and another, PET-MAD, annealed them. VASP, in r²SCAN+rVV10 without spin, then relaxed each glass's atoms and volume at 0 K. The melts were cooled under a load, which was chosen to bring six trial glasses near their measured densities. So fast a quench leaves more disorder than a real glass has, and the composition may really crystallise or unmix.", "cell": "Number 5 of 6. One cell's values scatter about the glass's.", "atoms_in_the_cell": {"S": 18, "Sb": 52, "Se": 7, "Te": 22}, "structure": {"method": "A learned potential's quench, last relaxed in r²SCAN+rVV10 by our DFT code.", "cubic_cell_side_angstrom": 14.651, "positions_angstrom": {"S": [[1.24, 5.91, 9.69], [10.43, 12.07, 0.25], [9.16, 11.59, 11.26], [6.51, 2.55, 13.98], [1.31, 9.03, 8.05], [0.14, 12.38, 7.18], [8.84, 8.37, 2.32], [11.7, 12.51, 8.95], [13.85, 2.26, 3.44], [8.0, 7.44, 6.28], [8.99, 0.67, 4.38], [9.02, 11.73, 3.74], [4.02, 9.91, 12.56], [8.77, 0.25, 12.98], [12.32, 13.63, 3.53], [13.75, 8.12, 14.34], [7.23, 7.37, 13.83], [12.43, 9.66, 6.99]], "Sb": [[10.39, 13.39, 4.98], [9.37, 6.62, 12.74], [11.24, 8.74, 2.82], [4.38, 1.8, 0.27], [14.36, 3.97, 10.24], [7.62, 5.62, 7.99], [4.22, 13.8, 11.23], [10.02, 2.58, 8.76], [4.71, 5.46, 7.92], [12.6, 3.8, 6.14], [0.07, 14.54, 10.51], [1.43, 3.08, 2.73], [6.05, 12.39, 9.4], [10.4, 13.77, 11.15], [1.03, 13.15, 12.92], [11.31, 7.83, 5.66], [4.11, 2.67, 5.56], [14.2, 7.31, 8.47], [0.3, 7.38, 12.25], [14.61, 0.84, 5.32], [5.89, 10.35, 4.14], [1.64, 12.63, 2.81], [5.39, 5.12, 12.11], [8.54, 0.8, 2.0], [0.9, 9.54, 0.46], [5.47, 10.22, 1.28], [3.67, 12.46, 0.65], [10.39, 10.43, 9.45], [5.92, 7.42, 4.01], [2.65, 0.35, 4.45], [14.05, 11.84, 9.64], [8.3, 5.96, 2.03], [8.15, 9.67, 14.24], [9.94, 2.42, 13.34], [8.04, 3.18, 6.47], [4.52, 7.2, 10.23], [6.73, 1.33, 11.77], [0.64, 3.12, 6.97], [2.08, 4.69, 5.06], [12.87, 5.42, 12.22], [0.11, 10.13, 6.18], [0.41, 5.31, 1.12], [3.01, 13.15, 6.74], [4.42, 7.52, 1.38], [12.2, 6.02, 2.48], [8.42, 12.58, 1.53], [5.84, 1.86, 7.83], [6.37, 10.73, 12.0], [1.49, 2.87, 12.36], [2.75, 11.26, 10.97], [12.46, 13.31, 0.98], [6.9, 9.36, 7.43]], "Se": [[4.47, 3.87, 1.88], [4.05, 10.79, 8.72], [13.08, 8.34, 10.58], [5.91, 13.06, 13.24], [8.97, 10.98, 7.35], [10.19, 5.36, 0.3], [10.43, 8.89, 13.04]], "Te": [[13.63, 3.44, 14.17], [1.94, 7.93, 2.58], [13.78, 6.75, 4.79], [11.56, 5.2, 8.36], [3.95, 3.14, 10.71], [0.9, 0.11, 0.61], [6.25, 3.37, 3.85], [5.86, 13.9, 6.64], [8.53, 0.02, 9.16], [13.19, 11.93, 12.75], [7.17, 8.27, 10.12], [10.01, 4.89, 4.03], [5.21, 14.41, 2.12], [11.2, 1.42, 1.09], [4.12, 7.63, 6.18], [2.52, 5.14, 13.7], [11.86, 1.98, 11.29], [14.0, 10.88, 2.35], [2.39, 0.45, 8.98], [11.98, 1.19, 7.27], [3.13, 10.8, 4.72], [7.76, 3.88, 10.8]]}}, "density": {"method": "The volume that VASP's r²SCAN+rVV10 gave after the learned potential's quench.", "known_error": "It was about 4% under the measured density in 32 chalcogenide glasses and films.", "g_per_cm3": 5.42}, "thermal_conductivity": {"method": "Calculated by the harmonic theory of Allen and Feldman, in r²SCAN+rVV10 without spin, by our plane-wave PAW DFT code. That relaxed the cell's atoms again at its volume, to 0.003 eV/Å, and found its force constants by perturbation theory, at 300 eV and Γ. They were interpolated to 4×4×4 wavevectors, with the long-ranged forces of the Born charges. A mode's diffusivity sums its couplings to the others by the heat flux, and we gave that sum's delta function a Gaussian's standard deviation of 0.34 meV, which is four spacings of the lower half of the modes. The modes have Bose–Einstein statistics, and the structure is frozen at every temperature. Anharmonicity, the long free paths of sound waves, any electrons' heat and a film's interfaces are left out.", "known_error": "It usually reads low, and it failed its check on changes. For about 35 chalcogenide glasses and films at room temperature, it gave a median of about 0.75 of the measured value, and 0.6 to 1.15 for eight in ten. Most bulk selenides read about 0.7, as did Ge₂Sb₂Te₅, the best-measured film, while one laboratory's films and two Te-rich glasses mostly read high. It followed the changes among bulk Ge–Ga–Se glasses, but among like tellurides it did worse than assuming none. Other temperatures are unchecked, and many such glasses soften or crystallise below 600 K.", "cautions": ["Some of these results are doubtful; see the notes after them."], "at_300_k_w_per_m_k": 0.161, "along_x_y_and_z_at_300_k_w_per_m_k": [0.163, 0.142, 0.178], "by_temperature_w_per_m_k": {"100 K": 0.149, "150 K": 0.156, "200 K": 0.159, "250 K": 0.16, "300 K": 0.161, "400 K": 0.162, "500 K": 0.162, "600 K": 0.162}, "notes_on_the_results": {"cautions": ["In this cell, some interpolated modes away from Γ are imaginary, and are left out."]}}, "dielectric_response": {"method": "Perturbation theory in r²SCAN+rVV10 by our DFT code, on one shifted k-point, with the ions' part from the harmonic modes at Γ. One soft mode can dominate that part in a cell.", "known_error": "These weren't checked against measurements, and defect levels in a quenched cell's gap can inflate them. In 99 chalcogenide cells the electronic constant was a median 6% above that of a method in VASP, and the static one 9%. In this cell, the program warned that the k-points may be too few for this response.", "electronic_dielectric_constant": 18.9, "static_dielectric_constant": 49.4, "mean_born_charges_e": {"S": -2.7, "Sb": 2.21, "Se": -2.71, "Te": -2.14}}, "notes_on_the_results": {"remarks": ["2 of the 6 melts showed Bragg peaks at first, and ended amorphous only when cooled again, faster."]}, "run_times": ["r²SCAN+rVV10 relaxation, perturbation theory with a field and Allen–Feldman sums in our DFT code (99 atoms): 1,068 s on 16 vCPUs (AMD EPYC)."]}